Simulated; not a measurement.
{"material": "amorphous SiO₂/largely crystalline HfO₂ with an oxide layer of 75% Tc and 25% Ba", "family": "dipole layers between amorphous silica and largely crystalline hafnia", "design": {"dopant": "Tc", "codopant": "Ba", "share": 25}, "added_cations_1e14_per_cm2": {"Ba": 1.81, "Tc": 5.44}, "method": "Learned potentials made this structure. NEP89 quenched the two films, and PET-MAD relaxed them, and then, with every mass set to 25 u, melted the middle of the stack at 5000 K, held it at 3200 K for 4.5 ps, cooled it to 1400 K in 9 ps and then to 100 K, and relaxed it. r²SCAN at 500 eV (PAW, Γ point, dipole correction) then relaxed it for up to 12 steps, towards 0.12 eV/Å. Atoms tagged 0 stayed where the potentials put them, and those tagged 2 moved as one body. The undoped stacks' and crystalline oxides' values were calculated beforehand in the DFT code, with the same PAW files. A threshold shift is the vacuum step of a blank, which is the same stack with a layer of HfO₂, less this stack's. In trials with Tc alone, no chain of bonds joined the silica to the hafnia in 8 of 11 cells. The shift of such a cell is that of two separate faces with the oxide between them, and not of a bonded gate stack.", "check_against_measurements": "This method missed its check: for six elements, differences between mean shifts were 0.32 V off, where 0.25 was allowed and predicting no change gives 0.44. That supports a large change's direction, and not its size. The other quantities are unchecked. No measured shift was compared for Ba. No measured shift was compared for Tc.", "limits": "There is no silicon channel, gate metal or fixed charge, and the layer was put at the interface by hand. The potentials have no explicit long-range electrostatics. PET-MAD's energies favour large dipoles more than r²SCAN's do, so it probably exaggerates differences between layers. The slab's free faces can set its gap. The melt's height is fixed by an assumed volume for each oxide, which the added thickness mostly repeats.", "note": "This is one small glass. Its step scatters from glass to glass by 0.6 to 1.2 V, depending on the layer, so only the mean of many is a prediction. A state's shares are as the DFT code divides it among the atoms, and another division would give other shares.", "zero_of_the_shifts": "The blank only adds HfO₂ to HfO₂, which should shift nothing, yet its vacuum step lies 0.26 ± 0.05 V from that of the stack with no layer, for an unknown cause. So the zero of these shifts is unsure by about that much, and those from the blank were mostly more negative than the measured ones.", "left_out_of_the_mean_because": "the gap was under 0.2 eV", "r2SCAN": {"vacuum_step_hafnia_less_silica_eV": 1.755, "slab_gap_eV": 0.045, "highest_filled_state_shares": {"Si": 0.0, "O": 0.94, "Hf": 0.04, "Ba": 0.0, "Tc": 0.01}, "lowest_empty_state_shares": {"Si": 0.01, "O": 0.51, "Hf": 0.01, "Ba": 0.0, "Tc": 0.48}, "threshold_shift_V": -3.534, "largest_force_left_eV_per_angstrom": 0.954, "dopants": {"Ba": {"effective_coordination_number": 5.76, "oxygen_bond_angstrom": 2.655, "share_of_its_oxygens_on_Si": 0.0, "share_of_its_oxygens_on_Hf": 0.77}, "Tc": {"effective_coordination_number": 3.83, "oxygen_bond_angstrom": 1.71, "share_of_its_oxygens_on_Si": 0.17, "share_of_its_oxygens_on_Hf": 0.17}}, "Si_O_Si_bridges": 46, "oxygens_on_one_Si": 4, "O_O_bonds": 0}, "structure_from_the_learned_potentials": {"cell_angstrom": [10.5, 10.5, 32.0], "elements": "Si O O Si O O O O O O O O O O Si O O O O Si O Si O Si O O O Si O O Si O Si Si O O O O O Si O O Si Si Si Si Si O O O O O O Si Si O O O Si Si Si Si O O O O O O Si Si O O O O O Hf O O Hf Hf O O O Hf Hf O Hf O Hf O O Hf O O O O O O O O O O Hf Hf O Hf O Hf Hf Hf O O Hf O O O O O O O O Hf O O O O O O Hf O O Hf O Hf Hf O Hf O Hf Hf Hf O O O O O Ba O O O O O O O O O O O O O O Tc Ba O O O O Tc O Tc O Tc O Tc Tc", "tags": "0110000011001011011111110101001001100110111010111110011011000011000001101222211212122212221112222212212111211111211122111211212112221111222121221111111111111111111111111111111", "positions_angstrom": [[5.218, 5.362, 8.096], [1.404, 6.12, 11.866], [8.094, 4.994, 9.93], [4.324, 3.213, 6.207], [1.137, 1.319, 6.022], [6.629, 0.207, 6.225], [0.399, 10.289, 8.177], [4.559, 6.758, 7.537], [2.616, 4.125, 10.233], [0.889, 0.399, 12.148], [2.836, 3.386, 5.565], [2.194, 7.564, 6.753], [0.797, 8.598, 10.277], [7.838, 1.337, 8.342], [1.494, 3.232, 9.45], [2.518, 6.626, 9.86], [4.456, 1.588, 6.336], [8.905, 9.443, 9.396], [5.109, 8.907, 10.593], [7.3, 10.404, 13.366], [5.535, 5.522, 9.672], [4.304, 9.849, 9.54], [3.271, 0.152, 10.465], [4.71, 1.799, 13.275], [0.028, 6.51, 5.604], [7.003, 8.993, 12.616], [10.154, 7.907, 7.758], [1.056, 7.016, 10.519], [5.563, 3.87, 5.331], [4.366, 4.037, 7.629], [9.926, 1.163, 12.057], [4.326, 9.26, 6.384], [7.028, 4.199, 6.032], [9.554, 5.099, 9.246], [10.2, 6.414, 9.912], [3.38, 8.829, 8.749], [7.637, 2.713, 6.241], [6.556, 5.409, 12.056], [3.285, 1.49, 12.567], [1.472, 2.885, 6.301], [3.951, 5.493, 12.073], [7.235, 7.468, 10.52], [5.234, 4.855, 12.783], [0.607, 7.782, 6.434], [2.734, 5.505, 11.049], [0.201, 0.11, 6.555], [6.652, 8.907, 11.029], [5.21, 3.25, 12.794], [6.18, 7.656, 15.106], [5.993, 0.834, 13.082], [5.148, 5.298, 14.36], [1.792, 2.91, 7.893], [9.182, 0.542, 6.244], [6.885, 5.881, 10.529], [8.289, 0.432, 9.631], [9.522, 5.233, 7.654], [7.034, 10.426, 10.518], [1.536, 1.93, 10.361], [10.381, 8.952, 8.99], [7.81, 1.194, 6.74], [5.103, 0.162, 6.777], [3.623, 8.076, 7.323], [0.011, 3.854, 9.607], [9.316, 1.276, 10.558], [5.194, 0.178, 8.385], [0.514, 9.245, 5.72], [6.644, 5.122, 7.328], [0.252, 3.848, 5.828], [9.777, 5.136, 6.067], [2.26, 0.961, 11.406], [9.771, 2.903, 15.507], [8.309, 4.967, 5.345], [1.416, 1.802, 20.751], [5.42, 8.409, 24.845], [5.421, 5.69, 24.66], [1.923, 6.945, 26.242], [1.922, 5.691, 24.66], [3.569, 9.649, 15.668], [8.966, 5.874, 22.528], [5.418, 1.689, 26.234], [7.204, 9.761, 22.968], [3.668, 0.396, 26.598], [8.238, 1.312, 17.887], [7.169, 9.527, 25.13], [0.17, 4.282, 25.148], [1.917, 3.164, 24.852], [3.623, 8.506, 21.395], [7.166, 2.837, 26.668], [8.916, 1.689, 26.236], [8.919, 3.168, 24.855], [8.999, 4.372, 21.09], [5.852, 5.848, 19.37], [5.798, 1.887, 20.7], [7.169, 8.091, 26.664], [1.913, 0.441, 24.647], [8.924, 5.696, 24.666], [8.916, 0.442, 24.647], [1.922, 8.411, 24.844], [0.22, 7.03, 22.914], [0.167, 2.836, 26.669], [5.418, 0.438, 24.646], [1.917, 9.695, 21.08], [3.669, 4.279, 25.14], [1.92, 0.704, 22.439], [0.178, 4.525, 23.063], [5.277, 5.849, 22.602], [3.671, 8.093, 26.663], [1.968, 5.806, 22.516], [7.075, 3.344, 21.169], [0.204, 3.242, 21.45], [7.324, 1.827, 22.635], [3.655, 4.609, 23.037], [5.42, 6.943, 26.243], [3.431, 8.419, 18.909], [3.639, 7.112, 22.861], [3.685, 9.762, 22.992], [7.166, 0.395, 26.603], [3.673, 5.648, 26.615], [7.186, 7.016, 22.512], [7.171, 7.303, 19.35], [5.429, 4.604, 20.993], [3.67, 9.528, 25.126], [7.131, 4.528, 22.953], [0.103, 0.215, 18.62], [7.17, 5.648, 26.62], [7.122, 4.333, 19.22], [8.92, 8.414, 24.852], [0.137, 9.739, 22.999], [8.878, 0.528, 22.546], [5.42, 3.164, 24.849], [0.178, 5.649, 26.624], [1.916, 1.689, 26.235], [9.272, 7.086, 20.872], [5.47, 0.699, 22.364], [7.201, 8.418, 21.097], [8.921, 9.609, 21.012], [0.171, 9.53, 25.128], [0.165, 0.395, 26.604], [8.922, 6.946, 26.249], [0.25, 8.405, 21.458], [7.169, 4.282, 25.146], [10.333, 3.02, 18.499], [3.667, 2.837, 26.664], [0.174, 8.092, 26.662], [3.743, 5.616, 18.845], [8.994, 1.807, 20.582], [3.531, 2.87, 19.948], [1.62, 1.054, 15.485], [1.652, 4.525, 20.965], [8.465, 7.896, 16.628], [5.464, 9.612, 21.032], [5.986, 5.868, 17.151], [3.674, 1.663, 22.316], [1.148, 6.846, 18.214], [1.458, 4.098, 14.354], [3.428, 1.136, 17.562], [10.129, 2.679, 12.633], [6.81, 3.564, 15.854], [8.757, 0.479, 12.958], [7.438, 10.142, 14.973], [9.418, 5.135, 13.996], [5.532, 4.633, 16.016], [9.249, 5.72, 18.643], [4.227, 3.835, 16.715], [6.136, 9.192, 17.364], [3.293, 7.016, 16.544], [0.055, 1.783, 22.85], [10.325, 3.724, 14.147], [1.936, 7.232, 20.976], [3.215, 0.769, 15.925], [5.142, 7.094, 20.872], [2.849, 6.99, 18.165], [4.376, 1.777, 14.879], [9.576, 1.518, 18.88], [7.072, 8.697, 16.066]]}, "structure_after_r2SCAN": {"cell_angstrom": [10.5, 10.5, 32.0], "elements": "Si O O Si O O O O O O O O O O Si O O O O Si O Si O Si O O O Si O O Si O Si Si O O O O O Si O O Si Si Si Si Si O O O O O O Si Si O O O Si Si Si Si O O O O O O Si Si O O O O O Hf O O Hf Hf O O O Hf Hf O Hf O Hf O O Hf O O O O O O O O O O Hf Hf O Hf O Hf Hf Hf O O Hf O O O O O O O O Hf O O O O O O Hf O O Hf O Hf Hf O Hf O Hf Hf Hf O O O O O Ba O O O O O O O O O O O O O O Tc Ba O O O O Tc O Tc O Tc O Tc Tc", "tags": "0110000011001011011111110101001001100110111010111110011011000011000001101222211212122212221112222212212111211111211122111211212112221111222121221111111111111111111111111111111", "positions_angstrom": [[5.218, 5.362, 8.096], [1.46, 6.178, 11.823], [8.084, 5.014, 9.911], [4.324, 3.213, 6.207], [1.137, 1.319, 6.022], [6.629, 0.207, 6.225], [0.399, 10.289, 8.177], [4.559, 6.758, 7.537], [2.628, 4.098, 10.258], [0.82, 0.37, 12.125], [2.836, 3.386, 5.565], [2.194, 7.564, 6.753], [0.823, 8.6, 10.254], [7.838, 1.337, 8.342], [1.491, 3.236, 9.458], [2.478, 6.563, 9.745], [4.456, 1.588, 6.336], [8.912, 9.443, 9.401], [5.049, 8.926, 10.616], [7.166, 10.456, 13.412], [5.536, 5.524, 9.66], [4.278, 9.87, 9.547], [3.22, 0.18, 10.43], [4.609, 1.832, 13.302], [0.028, 6.51, 5.604], [6.857, 9.026, 12.686], [10.154, 7.907, 7.758], [1.065, 7.016, 10.473], [5.563, 3.87, 5.331], [4.366, 4.037, 7.629], [9.847, 1.116, 12.096], [4.326, 9.26, 6.384], [7.028, 4.199, 6.032], [9.547, 5.118, 9.25], [10.176, 6.444, 9.912], [3.38, 8.829, 8.749], [7.637, 2.713, 6.241], [6.571, 5.313, 12.041], [3.209, 1.51, 12.542], [1.472, 2.885, 6.301], [4.002, 5.592, 11.988], [7.173, 7.466, 10.588], [5.211, 4.925, 12.817], [0.607, 7.782, 6.434], [2.761, 5.52, 11.006], [0.201, 0.11, 6.555], [6.581, 8.906, 11.094], [5.017, 3.339, 12.931], [6.169, 7.88, 15.759], [5.916, 0.929, 13.003], [5.241, 5.549, 14.321], [1.792, 2.91, 7.893], [9.182, 0.542, 6.244], [6.87, 5.868, 10.551], [8.264, 0.421, 9.646], [9.522, 5.233, 7.654], [7.012, 10.38, 10.507], [1.473, 1.932, 10.359], [10.381, 8.952, 8.99], [7.81, 1.194, 6.74], [5.103, 0.162, 6.777], [3.623, 8.076, 7.323], [0.024, 3.893, 9.613], [9.262, 1.283, 10.583], [5.194, 0.178, 8.385], [0.514, 9.245, 5.72], [6.644, 5.122, 7.328], [0.252, 3.848, 5.828], [9.777, 5.136, 6.067], [2.195, 0.952, 11.398], [9.867, 3.604, 15.523], [8.309, 4.967, 5.345], [1.26, 1.514, 20.924], [5.25, 8.095, 25.004], [5.251, 5.376, 24.82], [1.753, 6.63, 26.402], [1.752, 5.376, 24.82], [3.052, 9.77, 15.823], [8.792, 5.562, 22.71], [5.248, 1.375, 26.393], [7.03, 9.454, 23.108], [3.498, 0.082, 26.758], [8.274, 1.034, 17.854], [6.999, 9.212, 25.29], [0.0, 3.967, 25.307], [1.747, 2.85, 25.011], [3.456, 8.211, 21.556], [6.997, 2.522, 26.827], [8.747, 1.375, 26.396], [8.75, 2.853, 25.015], [8.835, 4.066, 21.228], [5.699, 5.604, 19.511], [5.613, 1.616, 20.858], [6.999, 7.776, 26.824], [1.743, 0.126, 24.806], [8.754, 5.381, 24.826], [8.747, 0.128, 24.807], [1.752, 8.097, 25.003], [0.046, 6.726, 23.066], [-0.002, 2.521, 26.829], [5.248, 0.124, 24.806], [1.75, 9.396, 21.247], [3.5, 3.965, 25.3], [1.746, 0.393, 22.613], [0.007, 4.217, 23.216], [5.112, 5.557, 22.767], [3.501, 7.778, 26.822], [1.795, 5.511, 22.677], [6.9, 3.065, 21.298], [0.03, 2.938, 21.621], [7.204, 1.529, 22.727], [3.488, 4.304, 23.156], [5.251, 6.628, 26.402], [3.273, 8.216, 19.093], [3.468, 6.816, 23.014], [3.528, 9.466, 23.143], [6.997, 0.08, 26.763], [3.503, 5.333, 26.775], [7.017, 6.711, 22.664], [6.996, 7.062, 19.435], [5.284, 4.343, 21.12], [3.501, 9.213, 25.286], [6.962, 4.219, 23.089], [0.069, -0.08, 18.751], [7.001, 5.333, 26.78], [6.965, 4.092, 19.331], [8.751, 8.099, 25.012], [-0.02, 9.437, 23.153], [8.721, 0.213, 22.729], [5.25, 2.849, 25.008], [0.008, 5.334, 26.783], [1.747, 1.375, 26.394], [9.076, 6.789, 21.048], [5.314, 0.397, 22.525], [7.034, 8.137, 21.277], [8.757, 9.319, 21.165], [0.002, 9.215, 25.288], [-0.005, 0.08, 26.763], [8.753, 6.632, 26.408], [0.084, 8.103, 21.624], [7.0, 3.967, 25.305], [10.344, 2.731, 18.565], [3.498, 2.522, 26.824], [0.005, 7.778, 26.822], [3.592, 5.427, 18.887], [8.895, 1.517, 20.593], [3.356, 2.656, 20.22], [1.439, 1.418, 15.399], [1.438, 4.25, 21.107], [8.386, 8.634, 17.141], [5.3, 9.33, 21.182], [5.824, 5.663, 17.259], [3.513, 1.351, 22.502], [0.999, 6.693, 18.229], [1.598, 4.167, 13.979], [3.143, 1.375, 17.574], [10.051, 2.605, 12.731], [6.441, 3.464, 15.776], [8.652, 0.43, 12.944], [7.236, 10.339, 15.018], [9.664, 5.322, 13.412], [5.305, 4.68, 15.956], [9.164, 5.431, 18.936], [3.822, 4.004, 16.333], [5.925, 9.866, 17.604], [3.212, 6.963, 16.661], [-0.134, 1.478, 23.005], [10.431, 3.919, 13.957], [1.768, 6.924, 21.107], [2.948, 0.931, 15.963], [4.985, 6.814, 21.02], [2.703, 6.832, 18.267], [4.269, 1.659, 14.888], [9.554, 1.243, 18.94], [6.949, 9.19, 16.466]]}, "run_times": ["melt and quench of 2 cells with the learned potential PET-MAD, 64 runs (175 atoms): 2,248 to 10,662 s each on 4 vCPUs (AMD EPYC, Intel Xeon).", "r²SCAN relaxation, 127 runs (175 atoms): 218 to 2,602 s each on 16 vCPUs (AMD EPYC, Intel Xeon).", "HSE06 single point, 2 runs (175 atoms): 895 to 1,028 s each on 16 vCPUs (AMD EPYC)."]}